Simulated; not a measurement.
{"series": "water at one passivated site (at H189, a dangling bond on Si, backed by three O) in a stack of SiO₂ on the polar faces of 4H-SiC, by the passivant", "what_changes": "the passivant", "about": "These values are gathered from the members' own records, and the series may have further members that aren't given here. A pair of members is compared in the methods that have both. The methods disagree on it if two put it in opposite orders, each by more than any stated margin, and it's otherwise too close to tell if one is within that margin. Signs are counted likewise. A percentage is null where the mean size is within the margin. Agreement between methods doesn't show that they're right.", "quantities": [{"quantity": "the barrier from the start, in eV", "methods_and_checks": [{"for": ["F"], "about": "Plane-wave PAW DFT, with waves that fade out about a cutoff of 510 eV and end at 561, the one k-point (¼, ¼, ¼) and 0.01 eV of Gaussian smearing. A learned potential proposed each route, and r²SCAN and HSE06 each relaxed its ends and its elastic band, unless a member's note says otherwise. The other hybrids are single points on HSE06's path, and the other functionals on r²SCAN's. Each member has its own lowest route, so the partner atoms can differ, as well as what the series changes. A route has a start and an end. Each is this route's own local minimum, with the reactants or the products side by side, and their lowest form can lie well under it. A site alone was relaxed once from the clean stack's structure, with no search for lower forms. Against 10 measured activation energies of H₂'s reaction with dangling bonds and of the H's loss, with zero-point terms, HSE06 was 0.35 eV off on average (16% of their size). That missed our marks, but beat predicting no change between like cases. The others' mean misses were: HISS 0.36 eV (17%), r²SCAN 0.39 eV (18%). At the Si and Ge of a channel, its barriers counted from H₂ in the gas were on average 0.33 eV too low (21%), and its energies to free an H atom 0.48 eV too high (18%). Some of the measured barriers count from H₂ dissolved in the oxide, which could move that first error by 0.1 eV (6%) either way. Those are all in Si, SiGe, SiC or SiO₂, and no other material's, passivant's or step's energy was checked."}, {"for": ["H"], "about": "Plane-wave PAW DFT, with waves that fade out about a cutoff of 510 eV and end at 561, the one k-point (¼, ¼, ¼) and 0.01 eV of Gaussian smearing. A learned potential proposed each route, and r²SCAN and HSE06 each relaxed its ends and its elastic band, unless a member's note says otherwise. The other hybrids are single points on HSE06's path, and the other functionals on r²SCAN's. Each member has its own lowest route, so the partner atoms can differ, as well as what the series changes. A route has a start and an end. Each is this route's own local minimum, with the reactants or the products side by side, and their lowest form can lie well under it. Against 10 measured activation energies of H₂'s reaction with dangling bonds and of the H's loss, with zero-point terms, HSE06 was 0.35 eV off on average (16% of their size). That missed our marks, but beat predicting no change between like cases. The others' mean misses were: HISS 0.36 eV (17%), r²SCAN 0.39 eV (18%). At the Si and Ge of a channel, its barriers counted from H₂ in the gas were on average 0.33 eV too low (21%), and its energies to free an H atom 0.48 eV too high (18%). Some of the measured barriers count from H₂ dissolved in the oxide, which could move that first error by 0.1 eV (6%) either way. Those are all in Si, SiGe, SiC or SiO₂, and no other material's, passivant's or step's energy was checked."}], "members": [{"member": "F", "note": "In HSE06 the step between the relaxed ends differs from its name, as Si197–O284 also breaks. In HSE06 the program warned that an end may lie above its minimum, which would make the barrier from it too low. In r²SCAN the top still has the start's bonds unstretched. They change between other images, where a top of their own wasn't climbed, and could be higher. The two paths differ in whether Si197–O284 changes, so some of the functionals' spread may come from that.", "HSE06": 1.58, "HISS": 1.66, "r²SCAN": 1.52, "r²SCAN+rVV10": 1.51, "RPBE": 1.44}, {"member": "H", "HSE06": 1.86, "HISS": 2.03, "r²SCAN": 1.81, "r²SCAN+rVV10": 1.83, "RPBE": 1.68}], "agreement": {"margin": 0.05, "all methods": {"on_each_member's_sign": {"agree": 2, "disagree": 0}, "on_each_pair's_order": {"agree": 1, "disagree": 0}}, "HISS against HSE06": {"on_each_member's_sign": {"agree": 2, "disagree": 0}, "on_each_pair's_order": {"agree": 1, "disagree": 0}, "mean_difference": 0.125, "mean_absolute_difference_as_percent_of_the_mean_size": 7.3, "mean_absolute_difference_in_changes_between_members_as_percent_of_their_mean_size": 32.1}, "r²SCAN against HSE06": {"on_each_member's_sign": {"agree": 2, "disagree": 0}, "on_each_pair's_order": {"agree": 1, "disagree": 0}, "mean_difference": -0.055, "mean_absolute_difference_as_percent_of_the_mean_size": 3.2, "mean_absolute_difference_in_changes_between_members_as_percent_of_their_mean_size": 3.6}, "r²SCAN+rVV10 against HSE06": {"on_each_member's_sign": {"agree": 2, "disagree": 0}, "on_each_pair's_order": {"agree": 1, "disagree": 0}, "mean_difference": -0.05, "mean_absolute_difference_as_percent_of_the_mean_size": 2.9, "mean_absolute_difference_in_changes_between_members_as_percent_of_their_mean_size": 14.3}, "RPBE against HSE06": {"on_each_member's_sign": {"agree": 2, "disagree": 0}, "on_each_pair's_order": {"agree": 1, "disagree": 0}, "mean_difference": -0.16, "mean_absolute_difference_as_percent_of_the_mean_size": 9.3, "mean_absolute_difference_in_changes_between_members_as_percent_of_their_mean_size": 14.3}}}, {"quantity": "the reverse barrier, in eV", "methods_and_checks": [{"for": ["F"], "about": "Plane-wave PAW DFT, with waves that fade out about a cutoff of 510 eV and end at 561, the one k-point (¼, ¼, ¼) and 0.01 eV of Gaussian smearing. A learned potential proposed each route, and r²SCAN and HSE06 each relaxed its ends and its elastic band, unless a member's note says otherwise. The other hybrids are single points on HSE06's path, and the other functionals on r²SCAN's. Each member has its own lowest route, so the partner atoms can differ, as well as what the series changes. A route has a start and an end. Each is this route's own local minimum, with the reactants or the products side by side, and their lowest form can lie well under it. A site alone was relaxed once from the clean stack's structure, with no search for lower forms. Against 10 measured activation energies of H₂'s reaction with dangling bonds and of the H's loss, with zero-point terms, HSE06 was 0.35 eV off on average (16% of their size). That missed our marks, but beat predicting no change between like cases. The others' mean misses were: HISS 0.36 eV (17%), r²SCAN 0.39 eV (18%). At the Si and Ge of a channel, its barriers counted from H₂ in the gas were on average 0.33 eV too low (21%), and its energies to free an H atom 0.48 eV too high (18%). Some of the measured barriers count from H₂ dissolved in the oxide, which could move that first error by 0.1 eV (6%) either way. Those are all in Si, SiGe, SiC or SiO₂, and no other material's, passivant's or step's energy was checked."}, {"for": ["H"], "about": "Plane-wave PAW DFT, with waves that fade out about a cutoff of 510 eV and end at 561, the one k-point (¼, ¼, ¼) and 0.01 eV of Gaussian smearing. A learned potential proposed each route, and r²SCAN and HSE06 each relaxed its ends and its elastic band, unless a member's note says otherwise. The other hybrids are single points on HSE06's path, and the other functionals on r²SCAN's. Each member has its own lowest route, so the partner atoms can differ, as well as what the series changes. A route has a start and an end. Each is this route's own local minimum, with the reactants or the products side by side, and their lowest form can lie well under it. Against 10 measured activation energies of H₂'s reaction with dangling bonds and of the H's loss, with zero-point terms, HSE06 was 0.35 eV off on average (16% of their size). That missed our marks, but beat predicting no change between like cases. The others' mean misses were: HISS 0.36 eV (17%), r²SCAN 0.39 eV (18%). At the Si and Ge of a channel, its barriers counted from H₂ in the gas were on average 0.33 eV too low (21%), and its energies to free an H atom 0.48 eV too high (18%). Some of the measured barriers count from H₂ dissolved in the oxide, which could move that first error by 0.1 eV (6%) either way. Those are all in Si, SiGe, SiC or SiO₂, and no other material's, passivant's or step's energy was checked."}], "members": [{"member": "F", "note": "In HSE06 the step between the relaxed ends differs from its name, as Si197–O284 also breaks. In HSE06 the program warned that an end may lie above its minimum, which would make the barrier from it too low. In r²SCAN the top still has the start's bonds unstretched. They change between other images, where a top of their own wasn't climbed, and could be higher. The two paths differ in whether Si197–O284 changes, so some of the functionals' spread may come from that.", "HSE06": 1.21, "HISS": 1.25, "r²SCAN": 1.1, "r²SCAN+rVV10": 1.09, "RPBE": 1.24}, {"member": "H", "HSE06": 2.55, "HISS": 2.76, "r²SCAN": 2.57, "r²SCAN+rVV10": 2.57, "RPBE": 2.33}], "agreement": {"margin": 0.05, "all methods": {"on_each_member's_sign": {"agree": 2, "disagree": 0}, "on_each_pair's_order": {"agree": 1, "disagree": 0}}, "HISS against HSE06": {"on_each_member's_sign": {"agree": 2, "disagree": 0}, "on_each_pair's_order": {"agree": 1, "disagree": 0}, "mean_difference": 0.125, "mean_absolute_difference_as_percent_of_the_mean_size": 6.6, "mean_absolute_difference_in_changes_between_members_as_percent_of_their_mean_size": 12.7}, "r²SCAN against HSE06": {"on_each_member's_sign": {"agree": 2, "disagree": 0}, "on_each_pair's_order": {"agree": 1, "disagree": 0}, "mean_difference": -0.045, "mean_absolute_difference_as_percent_of_the_mean_size": 3.5, "mean_absolute_difference_in_changes_between_members_as_percent_of_their_mean_size": 9.7}, "r²SCAN+rVV10 against HSE06": {"on_each_member's_sign": {"agree": 2, "disagree": 0}, "on_each_pair's_order": {"agree": 1, "disagree": 0}, "mean_difference": -0.05, "mean_absolute_difference_as_percent_of_the_mean_size": 3.7, "mean_absolute_difference_in_changes_between_members_as_percent_of_their_mean_size": 10.4}, "RPBE against HSE06": {"on_each_member's_sign": {"agree": 2, "disagree": 0}, "on_each_pair's_order": {"agree": 1, "disagree": 0}, "mean_difference": -0.095, "mean_absolute_difference_as_percent_of_the_mean_size": 6.6, "mean_absolute_difference_in_changes_between_members_as_percent_of_their_mean_size": 18.7}}}, {"quantity": "the reaction energy, in eV", "methods_and_checks": [{"for": ["F"], "about": "Plane-wave PAW DFT, with waves that fade out about a cutoff of 510 eV and end at 561, the one k-point (¼, ¼, ¼) and 0.01 eV of Gaussian smearing. A learned potential proposed each route, and r²SCAN and HSE06 each relaxed its ends and its elastic band, unless a member's note says otherwise. The other hybrids are single points on HSE06's path, and the other functionals on r²SCAN's. Each member has its own lowest route, so the partner atoms can differ, as well as what the series changes. A route has a start and an end. Each is this route's own local minimum, with the reactants or the products side by side, and their lowest form can lie well under it. A site alone was relaxed once from the clean stack's structure, with no search for lower forms. Against 10 measured activation energies of H₂'s reaction with dangling bonds and of the H's loss, with zero-point terms, HSE06 was 0.35 eV off on average (16% of their size). That missed our marks, but beat predicting no change between like cases. The others' mean misses were: HISS 0.36 eV (17%), r²SCAN 0.39 eV (18%). At the Si and Ge of a channel, its barriers counted from H₂ in the gas were on average 0.33 eV too low (21%), and its energies to free an H atom 0.48 eV too high (18%). Some of the measured barriers count from H₂ dissolved in the oxide, which could move that first error by 0.1 eV (6%) either way. Those are all in Si, SiGe, SiC or SiO₂, and no other material's, passivant's or step's energy was checked."}, {"for": ["H"], "about": "Plane-wave PAW DFT, with waves that fade out about a cutoff of 510 eV and end at 561, the one k-point (¼, ¼, ¼) and 0.01 eV of Gaussian smearing. A learned potential proposed each route, and r²SCAN and HSE06 each relaxed its ends and its elastic band, unless a member's note says otherwise. The other hybrids are single points on HSE06's path, and the other functionals on r²SCAN's. Each member has its own lowest route, so the partner atoms can differ, as well as what the series changes. A route has a start and an end. Each is this route's own local minimum, with the reactants or the products side by side, and their lowest form can lie well under it. Against 10 measured activation energies of H₂'s reaction with dangling bonds and of the H's loss, with zero-point terms, HSE06 was 0.35 eV off on average (16% of their size). That missed our marks, but beat predicting no change between like cases. The others' mean misses were: HISS 0.36 eV (17%), r²SCAN 0.39 eV (18%). At the Si and Ge of a channel, its barriers counted from H₂ in the gas were on average 0.33 eV too low (21%), and its energies to free an H atom 0.48 eV too high (18%). Some of the measured barriers count from H₂ dissolved in the oxide, which could move that first error by 0.1 eV (6%) either way. Those are all in Si, SiGe, SiC or SiO₂, and no other material's, passivant's or step's energy was checked."}], "members": [{"member": "F", "note": "In HSE06 the step between the relaxed ends differs from its name, as Si197–O284 also breaks. In HSE06 the program warned that an end may lie above its minimum, which would make the barrier from it too low. In r²SCAN the top still has the start's bonds unstretched. They change between other images, where a top of their own wasn't climbed, and could be higher. The two paths differ in whether Si197–O284 changes, so some of the functionals' spread may come from that.", "HSE06": 0.36, "HISS": 0.41, "r²SCAN": 0.42, "r²SCAN+rVV10": 0.42, "RPBE": 0.2}, {"member": "H", "HSE06": -0.69, "HISS": -0.73, "r²SCAN": -0.75, "r²SCAN+rVV10": -0.74, "RPBE": -0.65}], "agreement": {"margin": 0.05, "all methods": {"on_each_member's_sign": {"agree": 2, "disagree": 0}, "on_each_pair's_order": {"agree": 1, "disagree": 0}}, "HISS against HSE06": {"on_each_member's_sign": {"agree": 2, "disagree": 0}, "on_each_pair's_order": {"agree": 1, "disagree": 0}, "mean_difference": 0.005, "mean_absolute_difference_as_percent_of_the_mean_size": 8.6, "mean_absolute_difference_in_changes_between_members_as_percent_of_their_mean_size": 8.6}, "r²SCAN against HSE06": {"on_each_member's_sign": {"agree": 2, "disagree": 0}, "on_each_pair's_order": {"agree": 1, "disagree": 0}, "mean_difference": 0.0, "mean_absolute_difference_as_percent_of_the_mean_size": 11.4, "mean_absolute_difference_in_changes_between_members_as_percent_of_their_mean_size": 11.4}, "r²SCAN+rVV10 against HSE06": {"on_each_member's_sign": {"agree": 2, "disagree": 0}, "on_each_pair's_order": {"agree": 1, "disagree": 0}, "mean_difference": 0.005, "mean_absolute_difference_as_percent_of_the_mean_size": 10.5, "mean_absolute_difference_in_changes_between_members_as_percent_of_their_mean_size": 10.5}, "RPBE against HSE06": {"on_each_member's_sign": {"agree": 2, "disagree": 0}, "on_each_pair's_order": {"agree": 1, "disagree": 0}, "mean_difference": -0.06, "mean_absolute_difference_as_percent_of_the_mean_size": 19.0, "mean_absolute_difference_in_changes_between_members_as_percent_of_their_mean_size": 19.0}}}, {"quantity": "the top's height over the separated reactants, with the site neutral, any molecule in the gas and any carrier at the band edge of 4H-SiC, in eV", "methods_and_checks": [{"for": ["F"], "about": "Plane-wave PAW DFT, with waves that fade out about a cutoff of 510 eV and end at 561, the one k-point (¼, ¼, ¼) and 0.01 eV of Gaussian smearing. A learned potential proposed each route, and r²SCAN and HSE06 each relaxed its ends and its elastic band, unless a member's note says otherwise. The other hybrids are single points on HSE06's path, and the other functionals on r²SCAN's. Each member has its own lowest route, so the partner atoms can differ, as well as what the series changes. A route has a start and an end. Each is this route's own local minimum, with the reactants or the products side by side, and their lowest form can lie well under it. A site alone was relaxed once from the clean stack's structure, with no search for lower forms. Against 10 measured activation energies of H₂'s reaction with dangling bonds and of the H's loss, with zero-point terms, HSE06 was 0.35 eV off on average (16% of their size). That missed our marks, but beat predicting no change between like cases. The others' mean misses were: HISS 0.36 eV (17%), r²SCAN 0.39 eV (18%). At the Si and Ge of a channel, its barriers counted from H₂ in the gas were on average 0.33 eV too low (21%), and its energies to free an H atom 0.48 eV too high (18%). Some of the measured barriers count from H₂ dissolved in the oxide, which could move that first error by 0.1 eV (6%) either way. Those are all in Si, SiGe, SiC or SiO₂, and no other material's, passivant's or step's energy was checked."}, {"for": ["H"], "about": "Plane-wave PAW DFT, with waves that fade out about a cutoff of 510 eV and end at 561, the one k-point (¼, ¼, ¼) and 0.01 eV of Gaussian smearing. A learned potential proposed each route, and r²SCAN and HSE06 each relaxed its ends and its elastic band, unless a member's note says otherwise. The other hybrids are single points on HSE06's path, and the other functionals on r²SCAN's. Each member has its own lowest route, so the partner atoms can differ, as well as what the series changes. A route has a start and an end. Each is this route's own local minimum, with the reactants or the products side by side, and their lowest form can lie well under it. Against 10 measured activation energies of H₂'s reaction with dangling bonds and of the H's loss, with zero-point terms, HSE06 was 0.35 eV off on average (16% of their size). That missed our marks, but beat predicting no change between like cases. The others' mean misses were: HISS 0.36 eV (17%), r²SCAN 0.39 eV (18%). At the Si and Ge of a channel, its barriers counted from H₂ in the gas were on average 0.33 eV too low (21%), and its energies to free an H atom 0.48 eV too high (18%). Some of the measured barriers count from H₂ dissolved in the oxide, which could move that first error by 0.1 eV (6%) either way. Those are all in Si, SiGe, SiC or SiO₂, and no other material's, passivant's or step's energy was checked."}], "members": [{"member": "F", "note": "In HSE06 the step between the relaxed ends differs from its name, as Si197–O284 also breaks. In HSE06 the program warned that an end may lie above its minimum, which would make the barrier from it too low. In r²SCAN the top still has the start's bonds unstretched. They change between other images, where a top of their own wasn't climbed, and could be higher. The two paths differ in whether Si197–O284 changes, so some of the functionals' spread may come from that.", "HSE06": 1.51, "HISS": 1.51, "r²SCAN": 1.25, "r²SCAN+rVV10": 1.03, "RPBE": 1.82}, {"member": "H", "HSE06": 1.78, "HISS": 1.89, "r²SCAN": 1.53, "r²SCAN+rVV10": 1.33, "RPBE": 1.93}], "agreement": {"margin": 0.05, "all methods": {"on_each_member's_sign": {"agree": 2, "disagree": 0}, "on_each_pair's_order": {"agree": 1, "disagree": 0}}, "HISS against HSE06": {"on_each_member's_sign": {"agree": 2, "disagree": 0}, "on_each_pair's_order": {"agree": 1, "disagree": 0}, "mean_difference": 0.055, "mean_absolute_difference_as_percent_of_the_mean_size": 3.3, "mean_absolute_difference_in_changes_between_members_as_percent_of_their_mean_size": 40.7}, "r²SCAN against HSE06": {"on_each_member's_sign": {"agree": 2, "disagree": 0}, "on_each_pair's_order": {"agree": 1, "disagree": 0}, "mean_difference": -0.255, "mean_absolute_difference_as_percent_of_the_mean_size": 15.5, "mean_absolute_difference_in_changes_between_members_as_percent_of_their_mean_size": 3.7}, "r²SCAN+rVV10 against HSE06": {"on_each_member's_sign": {"agree": 2, "disagree": 0}, "on_each_pair's_order": {"agree": 1, "disagree": 0}, "mean_difference": -0.465, "mean_absolute_difference_as_percent_of_the_mean_size": 28.3, "mean_absolute_difference_in_changes_between_members_as_percent_of_their_mean_size": 11.1}, "RPBE against HSE06": {"on_each_member's_sign": {"agree": 2, "disagree": 0}, "on_each_pair's_order": {"agree": 1, "disagree": 0}, "mean_difference": 0.23, "mean_absolute_difference_as_percent_of_the_mean_size": 14.0, "mean_absolute_difference_in_changes_between_members_as_percent_of_their_mean_size": 59.3}}}]}